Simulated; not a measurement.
{"formula": "LaAg2SbSe4", "space_group": "Imma", "property": "relaxed structure and formation energy", "method": {"name": "r²SCAN+rVV10", "program": "dft"}, "notes": ["A learned potential took the relaxation's first steps, and DFT finished it. No distortion of lower symmetry was looked for, except any that an order of spins or orbitals brings, so the crystal may be unstable against one.", "The values with spin–orbit coupling rest on a further run, with no atom moved. All the others leave it out.", "The hull is built from a list of measured and predicted phases of these elements, in the same method. Most of those were relaxed by a learned potential and then loosely by DFT, which in a few left the potential's cell as it was.", "In our tests the cohesive energies of 22 transition metals missed by 0.4 eV per atom on average, and a compound carries its elements' errors in proportion.", "A label such as Ag1 counts that element's sites, in the structure's order.", "Our list of phases has no other structure of this formula, so none was compared.", "r²SCAN+rVV10 puts Cu's and Ag's filled d levels too high, so such a compound's gap is typically 0.6 to 1.1 eV too narrow, and can close."], "caution": "Some of these results are doubtful; see the notes after them.", "values": {"formation_energy_eV_per_atom": -0.807, "energy_above_hull_meV_per_atom": 75, "cohesive_energy_eV_per_atom": 3.83, "band_gap_eV": 0.36, "gap_is_direct": false, "least_direct_gap_eV": 0.85, "density_g_per_cm3": 6.62, "volume_Å3_per_atom": 24.85, "magnetic_order": "none", "formation_energy_with_spin_orbit_eV_per_atom": -0.802, "band_gap_with_spin_orbit_eV": 0.33, "least_direct_gap_with_spin_orbit_eV": 0.8, "dimensions_of_bonding": 3, "is_polar": false, "nearest_neighbours_Å": {"Ag–Se": 2.85, "Sb–Se": 2.9, "La–Se": 2.97}, "neighbours": {"Ag1": "6 Se (2 at 2.85 and 4 at 2.86 Å) [AgSe₆ octahedron, angles 85 to 95°]", "Ag2": "6 Se (4 at 2.92 and 2 at 2.95 Å) [AgSe₆ octahedron, angles 87 to 93°]", "La": "6 Se (4 at 2.97 and 2 at 3.00 Å) [LaSe₆ octahedron]", "Sb": "6 Se (2 at 2.90 and 4 at 2.91 Å) [SbSe₆ octahedron]", "Se1": "3 Ag (1 at 2.85 and 2 at 2.92 Å), 2 Sb at 2.91 Å and 1 La at 3.00 Å", "Se2": "3 Ag (2 at 2.86 and 1 at 2.95 Å), 1 Sb at 2.90 Å and 2 La at 2.97 Å"}, "lowest_mixture_of_other_formulas": [{"formula": "AgSbSe2", "space_group": "C2/c", "share_of_atoms": 0.5, "formation_energy_eV_per_atom": -0.231, "structure_is_by_analogy": true}, {"formula": "La10Se19", "space_group": "P4_2/n", "share_of_atoms": 0.362, "formation_energy_eV_per_atom": -2.102, "structure_is_from": "the Materials Project"}, {"formula": "Ag", "share_of_atoms": 0.1}, {"formula": "Ag2Se", "space_group": "P2_12_12_1", "share_of_atoms": 0.037, "formation_energy_eV_per_atom": -0.125, "structure_is_from": "the Materials Project"}], "energy_above_that_mixture_meV_per_atom": 75}, "structure": {"cell": {"a": 8.038, "b": 8.46, "c": 11.693}, "sites": [["Ag", "4a", 0, 0, 0], ["Ag", "4c", 0.25, 0.25, 0.25], ["La", "4b", 0, 0, 0.5], ["Sb", "4d", 0.25, 0.25, 0.75], ["Se", "8h", 0, 0.001, 0.7564], ["Se", "8i", 0.2398, 0.25, 0.9978]], "relaxed_in": "r²SCAN+rVV10", "before_relaxation": {"source": "a calculated one from the Alexandria database", "space_group": "Imma", "cell": {"a": 8.119, "b": 8.549, "c": 11.818}, "sites": [["Ag", "4a", 0, 0, 0], ["Ag", "4c", 0.25, 0.25, 0.25], ["La", "4b", 0, 0, 0.5], ["Sb", "4d", 0.25, 0.25, 0.75], ["Se", "8h", 0, 0.0024, 0.7555], ["Se", "8i", 0.2417, 0.25, 0.9968]]}}, "notes_on_the_results": {"notes": ["With a gap as narrow as this crystal's, r²SCAN+rVV10 can put the wrong valley lowest, as it does in Ge.", "Through its 6 Se, Ag1 shares edges with 6 Ag, 2 La and 4 Sb, and corners with 6 La. Through its 6 Se, Ag2 shares edges with 6 Ag, 4 La and 2 Sb, and corners with 6 Sb. Through its 6 Se, La shares edges with 6 Ag, 2 La and 4 Sb, and corners with 6 Ag. Through its 6 Se, Sb shares edges with 6 Ag, 4 La and 2 Sb, and corners with 6 Ag.", "The formation energy is relative to fcc Ag, double hcp La, rhombohedral Sb and trigonal Se.", "No moments survive from a start with parallel spins.", "The band gap is indirect, from the zone-boundary point k = (0, 0, 1) to a point near k = (0.46, 0.01, 0.44). The least direct gap lies at a point near k = (0.47, 0, 0.46). Here k is in the reciprocal axes of the conventional cell."], "on_the_method": {"known_error": "On compounds with a large volume per atom in our tests, it missed measured formation enthalpies by 0.06 eV per atom and volumes by 1.7% on average. Its competing phases and elements may have used any of our builds. Put on one zero, their energies agreed within 0.13 meV per atom in nine of ten, but about one magnetic run in fifty ended in another state."}}, "run_times": {"relaxation_and_ground_state": ["The learned potential PET-MAD, first guess at the structure, which DFT may not use (16 atoms): 37 s on 4 vCPUs (AMD EPYC).", "r²SCAN+rVV10 single point, 4 runs (16 atoms, 3×3×3 k-mesh): from 11 s (light settings) to 21 s (spin-polarised) on 4 vCPUs (AMD EPYC), summing to 61 s.", "r²SCAN+rVV10 single point, 2 runs (16 atoms): 9 s (5×5×5 k-mesh) and 11 s (128 k-points) on 16 vCPUs (AMD EPYC).", "r²SCAN+rVV10 relaxation (16 atoms, 48 k-points, 5 steps): 13 s on 16 vCPUs (AMD EPYC).", "r²SCAN+rVV10 single point with band energies, 3 runs (16 atoms, 72 k-points): from 14 s (bands at 63 k-points) to 25 s (bands at 77 k-points) on 16 vCPUs (AMD EPYC), summing to 58 s.", "r²SCAN+rVV10+SOC single point with band energies (16 atoms, 3×3×3 k-mesh, bands at 12 k-points): 22 s on 16 vCPUs (AMD EPYC).", "Together these used 37 vCPU-minutes."]}}